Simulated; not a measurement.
{"formula": "MgNb2Rh3", "space_group": "P4/mmm", "property": "electric field gradients and quadrupole couplings", "method": {"name": "r²SCAN", "program": "dft", "known_error": "In our tests on 74 crystals, 83 quadrupole couplings of various elements lay typically 10% from the measured ones, and within 25% four times in five, though small ones can be far off."}, "notes": ["The gradients are for atoms at rest. Vzz is the tensor's principal value of largest size. A coupling is the size of eQVzz/h, for the isotope's tabulated quadrupole moment Q (Stone, IAEA, INDC(NDS)-0833, 2021). A site's number counts its element's sites in the structure's order."], "caution": "Some of these results are doubtful; see the notes after them.", "structure": {"cell": {"a": 2.944, "c": 10.69}, "sites": [["Mg", "1a", 0, 0, 0], ["Nb", "2g", 0, 0, 0.3244], ["Rh", "1d", 0.5, 0.5, 0.5], ["Rh", "2h", 0.5, 0.5, 0.1632]], "relaxed_in": "r²SCAN", "starting_structure": "a calculated one from the Alexandria database"}, "values": {"sites": {"Mg": {"Vzz_1e21_V_per_m2": -0.04}, "Nb": {"Vzz_1e21_V_per_m2": 0.04}, "Rh1": {"Vzz_1e21_V_per_m2": 2.06, "asymmetry": 0.0}, "Rh2": {"Vzz_1e21_V_per_m2": 4.18, "asymmetry": 0.0}}}, "ground_state": {"method": "r²SCAN", "program": "dft", "energy_above_hull_meV_per_atom": 43, "magnetic_order": "none"}, "notes_on_the_results": {"notes": ["At Nb, a coarser mesh of k-points changes the gradient by 76%.", "By Löwdin's projections, Nb's d orbitals hold 4.18 electrons, and dxy + dx²−y² − (dxz + dyz)/2 − dz² is +0.16, with z along the axis of Vzz. These counts move charge from anions to cations, so they compare only between sites with like neighbours, and to about 0.03 electron. A positive imbalance makes Vzz more positive, but uneven p orbitals, which aren't counted, often outweigh it.", "At Mg, Rh1 and Rh2, a coarser mesh of k-points may change the gradient by up to a quarter, or by 0.04 × 10²¹ V/m² where it is small.", "At Mg the asymmetry comes out as 0.00, and 25Mg's coupling and highest NQR line as 0.188 and 0.057 MHz. Only Vzz is given as a value, and it shows only that the gradient is near zero, since in a metal so small a one may be mostly the k-mesh's noise.", "At Nb the asymmetry comes out as 0.00, with Vzz along c, and 93Nb's coupling and highest NQR line as 0.309 and 0.051 MHz. Only Vzz is given as a value, and it shows only that the gradient is near zero, since in a metal so small a one may be mostly the k-mesh's noise."]}, "run_times": {"this_property": ["r²SCAN single point with electric field gradients (6 atoms, 4,232 k-points): 10 s on 16 vCPUs (AMD EPYC).", "r²SCAN single point with electric field gradients (6 atoms, 1,936 k-points): 22 s on 4 vCPUs (AMD EPYC).", "r²SCAN single point (6 atoms, 972 k-points): 17 s on 4 vCPUs (AMD EPYC).", "Together these used 5.3 vCPU-minutes."]}}